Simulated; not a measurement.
{"material": "GaN with Lu on 16.7% of the cation sites, as a (0001) film at +2% biaxial strain", "wanted": "its permittivity, stiffness and piezoelectric constants", "series": ["GaN with 8 X on cation sites, in a cell of 48 formula units, as a film at +2% strain: the element X changes", "GaN with n Lu on cation sites, in a cell of 48 formula units, as a film at +2% strain: the number n changes", "GaN with 8 Lu on cation sites, in a cell of 48 formula units, as a film: the strain changes"], "method": "Plane-wave PAW DFT in our DFT code, at 0 K, in a neutral periodic cell of 48 formula units, Ga40Lu8N48, with a smooth cutoff centred at 570 eV (510 in HSE06). Structures were searched with the learned potential PET-MAD, and relaxed on the forces of r²SCAN+rVV10. The cations are in one fixed quasi-random arrangement. The film is a bulk cell with no surfaces, whose plane is held at this strain from the same composition's stress-free wurtzite phase (positive is tensile). Its height is free. Values in r²SCAN, PBEsol and LDA are each relaxed again in that functional, on its own lattice. Gaps are between the last filled and the first empty level on four k-points that include Γ, after a search for lower electronic states, and HSE06's are on the r²SCAN+rVV10 structures. Optical permittivities and Born charges are by perturbation theory, on k-points that our DFT code refines. The ions' harmonic response, the stiffness and the Berry phases are by finite differences on a shifted 2×2×2 k-mesh.", "definitions": "Permittivities are relative and at fixed strain, stiffnesses are at fixed field, and piezoelectric constants are the proper ones. All are those of one domain, with no part from moving walls, hopping defects or a change of phase. Axis 3 is c, from a cation to the anion that it bonds along c, and the tensors are averaged about it. d33f = e33/C33 and e31f = e31 − e33·C13/C33 are a clamped film's, kt² = e33²/(e33² + ε₀·ε33·C33), and the sound speed is the longitudinal one at open circuit. Stiffnesses are the slopes of the stress in the strained state, and C13 is that of σ3. The effective polar frequency is that at which one vibration with all the Born charges' strength would give the ions' part of the permittivity. The shifts are means along axis 3, for a field or a strain along it, and linearity is tested only there. Coordinations are Hoppe's effective ones.", "known_errors": ["Mean errors of r²SCAN+rVV10 against measurements at room temperature, with marks that were set beforehand: undoped wurtzites' stiffness, 5% on 15 values (mark 10%); undoped wurtzites' piezoelectric constants, 17% on 6 values (mark 20%); undoped wurtzites' static permittivity, 8% on 5 values (mark 15%); d33 in wurtzite alloys other than AlScN, 57% on 4 values (mark 30%), which misses; their gain in d33, 37% on 6 changes with doping (mark 50%); wurtzites' optical permittivity, 12% on 11 values (mark 10%) and 37% on 5 changes with doping (mark 50%), which misses.", "For GaN alone, the sizes were off by these amounts: static permittivity +0 to +1% (2 values); stiffness −2 to +5% (5 values); optical permittivity +1% (1 value).", "Most alloys' measured values are films' or resonators', and laboratories differ by up to about half, so that error may not all be the method's. Strained films, GaN's piezoelectric constants and hosts other than AlN, GaN and ZnO weren't checked against measurements.", "Against denser k-meshes, in three alloys, the semilocal permittivities, stiffnesses and e33 moved by 0.2% at most, and the shears' e by under 2%.", "In 8 polar cells VASP, along our DFT code's patterns of shifts, differed on average by 12.6% in the ions' part of ε33, 1.2% in e33 and 0.3% in C33.", "In 12 nitride alloys, the standard deviation between two or three quasi-random arrangements was 0 to 8% in e33, 1 to 12% in d33f and 0 to 5% in ε33."], "phases": {"wurtzite": {"static_permittivity_33": {"r²SCAN+rVV10": 12.47, "r²SCAN": 12.52, "PBEsol": 13.23, "LDA": 12.75}, "static_permittivity_11": {"r²SCAN+rVV10": 10.63, "r²SCAN": 10.73, "PBEsol": 11.24, "LDA": 10.82}, "optical_permittivity_33": {"r²SCAN+rVV10": 5.83, "r²SCAN": 5.81, "PBEsol": 6.4, "LDA": 6.2}, "optical_permittivity_11": {"r²SCAN+rVV10": 5.78, "r²SCAN": 5.76, "PBEsol": 6.29, "LDA": 6.12}, "e33_C_per_m2": {"r²SCAN+rVV10": 1.71, "r²SCAN": 1.63, "PBEsol": 1.69, "LDA": 1.77}, "e31_C_per_m2": {"r²SCAN+rVV10": -0.4, "r²SCAN": -0.36, "PBEsol": -0.38, "LDA": -0.43}, "e15_C_per_m2": {"r²SCAN+rVV10": -0.19, "r²SCAN": -0.16, "PBEsol": -0.18, "LDA": -0.2}, "d33f_pm_per_V": {"r²SCAN+rVV10": 6.57, "r²SCAN": 6.29, "PBEsol": 6.87, "LDA": 6.76}, "e31f_C_per_m2": {"r²SCAN+rVV10": -1.1, "r²SCAN": -1.01, "PBEsol": -1.08, "LDA": -1.17}, "thickness_coupling_kt2_percent": {"r²SCAN+rVV10": 9.2, "r²SCAN": 8.5, "PBEsol": 9.0, "LDA": 9.6}, "C33_GPa": {"r²SCAN+rVV10": 261, "r²SCAN": 260, "PBEsol": 245, "LDA": 261}, "C11_GPa": {"r²SCAN+rVV10": 278, "r²SCAN": 275, "PBEsol": 263, "LDA": 281}, "C12_GPa": {"r²SCAN+rVV10": 115, "r²SCAN": 110, "PBEsol": 108, "LDA": 117}, "C13_GPa": {"r²SCAN+rVV10": 107, "r²SCAN": 103, "PBEsol": 101, "LDA": 110}, "C44_GPa": {"r²SCAN+rVV10": 88, "r²SCAN": 88, "PBEsol": 82, "LDA": 86}, "sound_speed_along_c_km_per_s": {"r²SCAN+rVV10": 6.5, "r²SCAN": 6.48, "PBEsol": 6.31, "LDA": 6.44}, "gap_eV": {"r²SCAN+rVV10": 2.1, "r²SCAN": 2.1, "PBEsol": 1.67, "LDA": 1.89, "HSE06": 2.94}, "lattice_constants_A": {"r²SCAN+rVV10": [3.33, 5.147], "r²SCAN": [3.338, 5.162], "PBEsol": [3.334, 5.155], "LDA": [3.302, 5.107]}, "what_explains_them_in_r²SCAN+rVV10": {"c_over_a": 1.545, "mean_u": 0.3883, "least_and_most_buckling_of_a_column_A": [0.32, 0.64], "volume_per_cation_site_A3": 24.72, "density_g_per_cm3": 6.802, "by_element": {"Ga": {"coordination": 4.0, "bond_A": 1.973, "bader_charge_e": 1.64, "born_charge_11_33_e": [2.7, 2.79], "shift_against_N_pm_per_MV_per_cm": 0.27, "shift_against_N_pm_per_percent_of_strain": 0.97}, "Lu": {"coordination": 4.0, "bond_A": 2.177, "bader_charge_e": 1.97, "born_charge_11_33_e": [2.81, 3.32], "shift_against_N_pm_per_MV_per_cm": 0.48, "shift_against_N_pm_per_percent_of_strain": 2.79}, "N": {"coordination": 3.8, "bond_A": 1.993, "bader_charge_e": -1.69, "born_charge_11_33_e": [-2.72, -2.88]}}, "mean_stress_in_the_plane_GPa": 6.5, "effective_polar_frequency_11_33_per_cm": [506, 457], "ions'_part_of_the_permittivity_33": {"linear": 6.64, "between fields of ±1 MV/cm": 6.65}, "with_the_ions_clamped": {"e33_C_per_m2": -0.75, "C33_GPa": 378}, "ions'_part_of_e33_C_per_m2": {"linear": 2.46, "between strains of ±0.5%": 2.46}}}}, "changes": {"from": "GaN with Lu on 16.7% of the cation sites, as a (0001) film at 0% biaxial strain", "the wurtzite phase's static permittivity along c": {"r²SCAN+rVV10": 0.79, "r²SCAN": 0.76, "PBEsol": 0.89, "LDA": 0.87, "methods_agree_on_the_sign": "yes"}, "the wurtzite phase's e33, in C/m²": {"r²SCAN+rVV10": 0.45, "r²SCAN": 0.44, "PBEsol": 0.48, "LDA": 0.49, "methods_agree_on_the_sign": "yes"}, "the wurtzite phase's d33 with its plane clamped, in pm/V": {"r²SCAN+rVV10": 2.32, "r²SCAN": 2.26, "PBEsol": 2.55, "LDA": 2.47, "methods_agree_on_the_sign": "yes"}, "the wurtzite phase's thickness coupling kt², in %": {"r²SCAN+rVV10": 4.3, "r²SCAN": 4.1, "PBEsol": 4.4, "LDA": 4.6, "methods_agree_on_the_sign": "yes"}, "the wurtzite phase's C33, in GPa": {"r²SCAN+rVV10": -35, "r²SCAN": -34, "PBEsol": -35, "LDA": -37, "methods_agree_on_the_sign": "yes"}}, "r²SCAN+rVV10_structure_of_the_wurtzite_phase": {"cell_A": [[9.991, 0.0, 0.0], [0.0, 11.537, 0.0], [0.0, 0.0, 10.294]], "fractional_positions": {"Ga": "0.0022 0.0008 0.0008; 0.1638 0.2473 0.9994; 0.9986 0.1628 0.2511; 0.1606 0.4090 0.2496; 0.9939 0.0002 0.5016; 0.1585 0.2498 0.5017; 0.9980 0.1670 0.7505; 0.1629 0.4118 0.7521; 0.0074 0.5036 0.9985; 0.1580 0.7554 0.0017; 0.0031 0.6730 0.2523; 0.1569 0.9221 0.2497; 0.9947 0.4986 0.5052; 0.1568 0.7554 0.5018; 0.9970 0.6678 0.7494; 0.1598 0.9214 0.7528; 0.3284 0.9996 0.0045; 0.4992 0.2510 0.0039; 0.3298 0.1726 0.2481; 0.5049 0.4035 0.2542; 0.5051 0.2438 0.4987; 0.3304 0.1604 0.7530; 0.3308 0.4906 0.0121; 0.4981 0.7532 0.9992; 0.5053 0.9245 0.2527; 0.5084 0.7533 0.5051; 0.4980 0.9187 0.7493; 0.8345 0.2499 0.9982; 0.6697 0.1607 0.2537; 0.6741 0.9978 0.5047; 0.8339 0.2500 0.5039; 0.6692 0.1662 0.7478; 0.8392 0.4190 0.7554; 0.6626 0.4985 0.9990; 0.8435 0.7503 0.9998; 0.8380 0.9197 0.2531; 0.6766 0.5005 0.5075; 0.8348 0.7497 0.5040; 0.6755 0.6720 0.7537; 0.8411 0.9147 0.7493", "Lu": "0.3315 0.0020 0.4878; 0.5030 0.4087 0.7426; 0.3280 0.6723 0.2340; 0.3285 0.4954 0.4803; 0.3286 0.6700 0.7512; 0.6680 0.0005 0.9887; 0.8393 0.4136 0.2418; 0.6691 0.6713 0.2438", "N": "0.9981 0.0038 0.1906; 0.1604 0.2467 0.1892; 0.9963 0.1639 0.4429; 0.1410 0.4069 0.4374; 0.9981 0.0044 0.6917; 0.1643 0.2464 0.6937; 0.9988 0.1658 0.9405; 0.1668 0.4128 0.9441; 0.0189 0.5128 0.1862; 0.1499 0.7656 0.1882; 0.9977 0.6639 0.4438; 0.1463 0.9138 0.4377; 0.0019 0.5003 0.6966; 0.1483 0.7613 0.6913; 0.0027 0.6654 0.9387; 0.1653 0.9194 0.9439; 0.3307 0.0042 0.2014; 0.5029 0.2415 0.1940; 0.3302 0.1866 0.4365; 0.5216 0.4076 0.4492; 0.3281 0.9970 0.6984; 0.4984 0.2266 0.6865; 0.3324 0.1660 0.9454; 0.4949 0.4160 0.9526; 0.3341 0.4791 0.2090; 0.5008 0.7711 0.1849; 0.3323 0.6847 0.4523; 0.5186 0.9133 0.4425; 0.3193 0.4922 0.6894; 0.5158 0.7569 0.6949; 0.3286 0.6615 0.9700; 0.4821 0.9118 0.9379; 0.6709 0.9999 0.1991; 0.8335 0.2330 0.1874; 0.6716 0.1624 0.4451; 0.8340 0.4152 0.4525; 0.6719 0.9988 0.7011; 0.8338 0.2524 0.6948; 0.6659 0.1841 0.9362; 0.8374 0.4190 0.9502; 0.6527 0.4920 0.1864; 0.8497 0.7599 0.1884; 0.6700 0.6647 0.4538; 0.8343 0.9145 0.4450; 0.6836 0.5089 0.6983; 0.8368 0.7520 0.6935; 0.6690 0.6687 0.9487; 0.8513 0.9093 0.9373"}}, "run_times": ["one phase's search with PET-MAD, and its r²SCAN+rVV10 relaxations in our DFT code (96 atoms): 163 s on 4 vCPUs (AMD EPYC).", "one phase's search with PET-MAD, and its r²SCAN+rVV10 relaxations in our DFT code (96 atoms): 118 s on 8 vCPUs (AMD EPYC).", "one phase's r²SCAN+rVV10 relaxations in our DFT code as a clamped film, with starts and steps from PET-MAD (96 atoms): 204 s on 8 vCPUs (Intel Xeon).", "r²SCAN+rVV10 relaxations and responses to fields and strains, for 1 phase, in our DFT code (96 atoms): 4,027 s on 16 vCPUs (AMD EPYC).", "the phases relaxed again in r²SCAN, in our DFT code, with steps from PET-MAD (96 atoms): 218 s on 8 vCPUs (Intel Xeon).", "r²SCAN relaxations and responses to fields and strains, for 1 phase, in our DFT code (96 atoms): 3,417 s on 16 vCPUs (AMD EPYC).", "the phases relaxed again in PBEsol, in our DFT code, with steps from PET-MAD (96 atoms): 181 s on 8 vCPUs (Intel Xeon).", "PBEsol relaxations and responses to fields and strains, for 1 phase, in our DFT code (96 atoms): 16,100 s on 16 vCPUs (Intel Xeon).", "the phases relaxed again in LDA, in our DFT code, with steps from PET-MAD (96 atoms): 63 s on 8 vCPUs (AMD EPYC).", "LDA relaxations and responses to fields and strains, for 1 phase, in our DFT code (96 atoms): 2,838 s on 16 vCPUs (Intel Xeon).", "HSE06 single points in our DFT code, with a search for lower electronic states (96 atoms): 407 s on 16 vCPUs (Intel Xeon)."]}